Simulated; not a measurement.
{"material": "amorphous Si₅₈Al₃₃B₉ oxide", "nominal_atomic_percent": {"Al": 11.83, "B": 3.23, "O": 64.16, "Si": 20.79}, "how_its_cells_were_made": "The learned potential PET-MAD-S 1.6 cooled 6 melts of about 100 atoms (starting temperature 4400 to 4500 K) at 120 K/ps, with its pressure corrected to DFT's, to 45% of their starting temperature, and then to 300 K in a few ps. VASP, in r²SCAN+rVV10 without spin, then relaxed each glass's atoms and volume at 0 K. Springs kept the hot anions from pairing. So fast a quench leaves more disorder than a real glass has, and the composition may really crystallise or unmix.", "cell": "Number 3 of 6. One cell's values scatter about the glass's.", "atoms_in_the_cell": {"Al": 13, "B": 3, "O": 66, "Si": 21}, "structure": {"method": "A learned potential's quench, last relaxed in r²SCAN+rVV10 by our DFT code.", "cubic_cell_side_angstrom": 11.061, "positions_angstrom": {"Al": [[8.84, 9.9, 4.67], [3.21, 10.09, 10.62], [6.89, 7.09, 3.61], [1.25, 5.47, 9.54], [3.96, 9.87, 2.52], [5.42, 0.7, 1.31], [2.99, 3.87, 5.21], [8.83, 8.6, 1.69], [8.15, 0.15, 1.63], [0.94, 3.24, 0.82], [8.25, 0.15, 7.07], [3.76, 1.24, 5.68], [6.54, 8.79, 0.64]], "B": [[5.8, 5.56, 9.95], [1.27, 9.41, 1.73], [0.19, 4.28, 7.3]], "O": [[1.41, 6.25, 2.0], [2.21, 2.31, 1.56], [8.48, 9.54, 6.59], [5.81, 2.25, 9.38], [10.99, 5.45, 6.68], [8.03, 9.74, 0.59], [4.23, 0.49, 10.71], [10.58, 3.16, 7.09], [0.08, 3.8, 2.17], [7.22, 7.77, 2.0], [0.99, 8.67, 2.84], [3.97, 0.62, 2.44], [5.24, 7.06, 4.02], [3.87, 7.91, 6.15], [6.83, 0.82, 0.2], [0.82, 1.34, 5.67], [3.67, 4.74, 1.88], [7.69, 8.23, 4.79], [1.38, 4.19, 8.19], [1.26, 1.56, 8.13], [8.55, 2.15, 9.85], [7.24, 0.34, 8.45], [7.54, 5.53, 3.87], [10.52, 10.37, 4.75], [8.85, 7.62, 9.28], [3.25, 2.74, 9.44], [1.51, 0.46, 3.37], [5.37, 1.2, 5.11], [0.06, 6.64, 4.27], [0.02, 2.58, 10.61], [5.97, 3.87, 2.56], [9.42, 1.21, 1.14], [10.23, 0.12, 9.99], [5.66, 4.9, 0.09], [2.66, 7.03, 4.07], [1.42, 4.4, 4.89], [3.87, 8.75, 9.79], [3.48, 10.73, 6.35], [10.74, 5.96, 9.88], [9.82, 0.74, 7.3], [6.97, 7.51, 7.49], [4.78, 2.58, 0.7], [5.86, 9.53, 6.2], [1.74, 10.64, 9.98], [7.86, 0.39, 5.19], [1.84, 4.67, 0.01], [6.75, 0.83, 2.75], [5.3, 9.85, 1.37], [3.18, 2.73, 6.72], [6.43, 8.06, 10.16], [4.0, 5.22, 5.46], [4.12, 9.56, 4.15], [0.28, 9.95, 0.99], [2.28, 6.71, 9.04], [3.14, 2.32, 4.24], [3.38, 6.85, 0.37], [9.96, 4.25, 4.48], [8.77, 9.92, 2.89], [8.56, 3.49, 2.47], [10.24, 1.75, 3.68], [0.05, 8.63, 9.84], [2.64, 9.57, 1.34], [7.04, 5.68, 9.41], [4.74, 6.13, 9.32], [7.23, 2.87, 4.55], [9.79, 7.51, 0.79]], "Si": [[6.77, 1.33, 4.38], [0.03, 1.6, 7.06], [7.16, 1.34, 9.71], [1.28, 7.16, 3.33], [7.17, 8.6, 6.33], [10.01, 3.29, 3.15], [5.05, 4.1, 1.31], [2.64, 1.52, 2.85], [7.32, 7.26, 9.07], [3.99, 6.76, 4.96], [9.84, 1.56, 10.69], [2.6, 5.67, 1.11], [2.31, 2.75, 8.14], [0.18, 0.65, 4.33], [4.28, 9.45, 5.75], [0.3, 10.12, 10.39], [0.05, 5.21, 5.04], [4.47, 2.02, 10.22], [10.12, 7.4, 10.26], [7.36, 4.03, 3.41], [3.59, 7.18, 9.81]]}}, "density": {"method": "The volume that VASP's r²SCAN+rVV10 gave after the learned potential's quench.", "known_error": "It was 4% from the measured density (root mean square) in 45 oxide glasses and dense films.", "g_per_cm3": 2.49}, "thermal_conductivity": {"method": "Calculated by the harmonic theory of Allen and Feldman, in r²SCAN+rVV10 without spin, by our plane-wave PAW DFT code. That relaxed the cell's atoms again at its volume, to 0.003 eV/Å, and found its force constants by perturbation theory, at 500 eV and Γ. They were interpolated to 4×4×4 wavevectors, with the long-ranged forces of the Born charges. A mode's diffusivity sums its couplings to the others by the heat flux, and we gave that sum's delta function a Gaussian's standard deviation of 1.5 meV, which is four spacings of the lower half of the modes. The modes have Bose–Einstein statistics, and the structure is frozen at every temperature. Anharmonicity, the long free paths of sound waves, any electrons' heat and a film's interfaces are left out.", "known_error": "It usually reads low, and it failed its check on films. For about 55 bulk oxide glasses at room temperature, it gave a median 0.8 of the measured value, and 0.65 to 1.1 for eight in ten. About a quarter of those were measured as diffusivities, which we multiplied by our own heat capacities. For 19 oxide and nitride films the median was 0.8 too, but that range was 0.5 to 1.6, and it predicted the changes between one laboratory's films no better than assuming none. In–Zn and In–Ga–Zn oxides read 0.45 to 0.75, and no oxide of Hf or Zr could be checked. Other temperatures are nearly unchecked, and the cold values can be much lower still, as Si₃N₄'s was at 100 K.", "at_300_k_w_per_m_k": 0.865, "along_x_y_and_z_at_300_k_w_per_m_k": [0.975, 0.839, 0.781], "by_temperature_w_per_m_k": {"100 K": 0.394, "150 K": 0.572, "200 K": 0.7, "250 K": 0.794, "300 K": 0.865, "400 K": 0.962, "500 K": 1.02, "600 K": 1.06}}, "dielectric_response": {"method": "Perturbation theory in r²SCAN+rVV10 by our DFT code, on a shifted 2×2×2 mesh, with the ions' part from the harmonic modes at Γ. One soft mode can dominate that part in a cell.", "known_error": "These weren't themselves checked against measurements. In 356 oxide cells both constants were a median 2% above those of a method in VASP, whose static constant erred by about 25% against measured oxides. That one was 1.6 to 1.8 times too high for five of nine films with much La or Zr, and only 0.4 to 0.6 of the four highest measured constants, those of Nb₂O₅, SrTa₂O₆, LaLuO₃ and a bismuth borate.", "electronic_dielectric_constant": 2.34, "static_dielectric_constant": 4.79, "mean_born_charges_e": {"Al": 2.69, "B": 2.18, "O": -1.63, "Si": 3.16}}, "run_times": ["r²SCAN+rVV10 relaxation, perturbation theory with a field and Allen–Feldman sums in our DFT code (103 atoms): 423 s on 16 vCPUs (AMD EPYC)."]}